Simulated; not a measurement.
{"formula": "Cs2NaBiCl6", "space_group": "Fm-3m", "property": "relaxed structure and ground state", "method": {"name": "r²SCAN+D3", "program": "dft", "in_general": "The crystal is relaxed with density functional theory in a plane-wave PAW code, using r²SCAN+D3, with spin. That is r²SCAN, a meta-GGA functional, with the D3(BJ) correction for dispersion forces. DFT starts from a learned potential's guess (PET-MAD or PET-OMat) where that lies near the starting structure, and from the starting structure too where the guess goes far. A few collinear magnetic orders are tried wherever a moment survives, and the relaxation keeps the starting symmetry unless such an order lowers it. All this is at 0 K, for perfectly ordered crystals, without zero-point energy, spin–orbit coupling or a Hubbard U. D3 adds an attraction between pairs of atoms, whose strength goes by their elements and their numbers of neighbours. It is used with Becke–Johnson damping and without its three-body term. D4 has one, but its pair terms differ too, since they depend on charges and have other fitted numbers. In the binding between layers, chains or molecules, that difference outweighed the triples in about half of 38 crystals that we compared. For some elements the pairs' strength can change abruptly with the number of neighbours, which put steps of up to 75 meV per atom in the energies of their measured crystals as we scaled the cells. Such steps turned up with Cr, Mn, Fe, Co, Ni, Ge, Mo, Tc, Ru, Pd, In, Sn, W, Re, Tl and Pb, though seldom with some of them.", "caveats": ["Spin–orbit coupling, which is left out, may narrow this gap. In our tests on 266 insulators with bismuth, pooled over methods from PBE and r²SCAN to hybrids and G₀W₀, it took 0.45 eV off the gap in the median, and up to 1.7."]}, "structure": {"cell": {"a": 10.795}, "sites": [["Cs", "8c", 0.25, 0.25, 0.25], ["Na", "4a", 0, 0, 0], ["Bi", "4b", 0.5, 0.5, 0.5], ["Cl", "24e", 0.2505, 0, 0]], "relaxed_in": "r²SCAN+D3", "starting_structure": "a measured one from the Crystallography Open Database", "before_relaxation": {"space_group": "Fm-3m", "cell": {"a": 10.843}, "sites": [["Cs", "8c", 0.25, 0.25, 0.25], ["Na", "4a", 0, 0, 0], ["Bi", "4b", 0.5, 0.5, 0.5], ["Cl", "24e", 0.2523, 0, 0]]}}, "values": {"volume_Å3_per_atom": 31.45, "density_g_per_cm3": 3.75, "formation_energy_eV_per_atom": -1.933, "band_gap_eV": 4.2, "least_direct_gap_eV": 4.37, "magnetic_order": "none"}, "measured": ["Measured at 298 K: a = 10.843 Å (Majher et al., Chemistry of Materials, 2019; COD 4002957). The relaxed volume is 1.3% smaller. In the measured cell, the relaxed fractional coordinates put every atom within 0.02 Å of its measured place."], "notes_on_the_results": {"notes": ["Relaxed Cs₂NaBiCl₆: space group Fm-3m, 10 atoms in the primitive cell, 31.45 Å³ per atom, 3.75 g/cm³", "Neighbours: Cs has 12 Cl at 3.82 Å [CsCl₁₂ cuboctahedron]. Na has 6 Cl at 2.70 Å [NaCl₆ octahedron]. Bi has 6 Cl at 2.69 Å [BiCl₆ octahedron]. Cl has 1 Bi at 2.69 Å, 1 Na at 2.70 Å and 4 Cs at 3.82 Å.", "Formation energy: −1.933 eV per atom, from bcc Cs (space group Im-3m), bcc Na (space group Im-3m), rhombohedral Bi (space group R-3m) and Cl₂ molecules.", "Magnetism: no moments survive from a start with parallel spins.", "Band gap (r²SCAN+D3): 4.20 eV, indirect, from W to L. The least direct gap is 4.37 eV, at L. Spin–orbit coupling, which is left out, may narrow this gap. In our tests on 266 insulators with bismuth, pooled over methods from PBE and r²SCAN to hybrids and G₀W₀, it took 0.45 eV off the gap in the median, and up to 1.7."]}, "run_times": {"this_calculation": ["r²SCAN+D3 single point, 2 runs (10 atoms): 5 s (5×5×5 k-mesh) and 9 s (3×3×3 k-mesh, spin-polarised) on 4 vCPUs (AMD EPYC).", "r²SCAN+D3 relaxation (10 atoms, 3×3×3 k-mesh, 4 steps): 6 s on 4 vCPUs (AMD EPYC).", "r²SCAN+D3 single point with band energies, 2 runs (10 atoms, 3×3×3 k-mesh): 6 s (bands at 13 k-points) and 7 s (bands at 22 k-points) on 4 vCPUs (AMD EPYC).", "s-dftd3, D3 dispersion energies at several volumes (10 atoms): 1 s on 4 vCPUs (Intel Xeon).", "Together these used 2.3 vCPU-minutes."]}}